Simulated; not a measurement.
{"case": "Al in place of Si at the interface of C49-TiSi₂(010) on Si(001)", "method": "The results below are calculated by density functional theory, and not measured. Each follows the name of its functional. The learned potential PET-MAD relaxed 262 starting structures. From its lowest, undistorted sites and displacements of the best, r²SCAN in our DFT code (PAW, 500 eV, Gaussian smearing of 0.1 eV) relaxed 32 to 0.02 eV/Å on a shifted 3×3 k-mesh, and gave the listed sites' values on 6×6. The slab has a dipole correction. Its two ends are held, at the distance that PET-MAD's relaxation or else the clean cell gave, unless r²SCAN's stress across it was over 0.3 GPa and so reset that. HSE06, also in our DFT code, ran on the whole cell at r²SCAN's structures. Its value is its difference from r²SCAN on 4×4, added to r²SCAN's. Taking that on 3×3 instead moves the energies and shifts that are given by up to 0.01 eV. For 4 of HSE06's sites our DFT code warned that a state with a gap or unpaired electrons might lie lower, which wasn't pursued. Band edges are the bulk crystal's in the same functional, placed in the cell by the potential at its atoms. For the lower density, only each region's lowest site, and any undistorted rival of a distorted one, were relaxed again by r²SCAN in a wider cell, with spin where they had it and values on 3×3. The meshes leave a change of under about 0.03 eV between the densities unresolved. A site has spin only where a moment is given. Nothing has spin–orbit coupling.", "check_against_measurements": "This method failed its check against measurements: r²SCAN missed 14 segregation and partition energies at silicides and germanides by 0.46 eV (root mean square), against 0.28 eV for guessing zero, though nearly all of those rest on one study each and about half weren't at equilibrium. Its shifts at the lowest site missed 22 measured changes in the effective barrier, mostly at unknown densities of dopant, by 0.26 eV, against 0.29 eV for guessing no change, and had the right sign for only 11 of the 15 that were 0.1 eV or more. No measurement tested the segregation energy from the semiconductor's interior, which site is lowest, the barriers themselves, or any value in HSE06 or at the lower density.", "numerical_checks": "In 24 cases at contacts, r²SCAN single points in VASP came within 0.08 eV of our DFT code's for one segregation energy each and any shift, and a finer k-mesh moved those by up to 0.04 eV. A longer search found no lower site for that energy but for a form of Se in Si that only a dense sheet can take. A slab thinner by a fifth moved four dopants' energies at one contact by up to 0.07 eV from the semiconductor's interior and 0.13 eV from the metal's.", "limits": "This is one ordered interface at 0 K, with one dopant atom in each cell. It has no steps, dislocations, vacancies, clusters or second phases, which can dominate a real sample, and nothing tests whether so much of the dopant would dissolve.", "interface": "Calculated figures here are r²SCAN's, unless another method is named. C49-TiSi₂ (space group Cmcm, with a = 3.53, b = 13.52 and c = 3.57 Å before straining) is laid with its (010) face on Si(001), and its [0 0 1] direction along the semiconductor's [1 3 0]. The semiconductor has r²SCAN's own lattice, and the contact is strained to fit it, by −3.4% along that direction and −2.4% across it. That leaves it under a mean compression of 8.3 GPa, which a relaxed film lacks. That stress raises a dopant's energy inside the contact by about 0.26 eV for each 5 Å³ that it adds, and does the opposite for one that shrinks the crystal. This orientation was picked because it fits a small cell, and needn't be the one in which a real film grows. The Si ends in a plane of 4 Si, with 1 bond between those atoms. The next plane has 5 Si, and the one over it 5 Ti. The bonds from the semiconductor to the contact, up to 1.2 times the sum of the covalent radii, are 6 Si–Si of 2.36 to 2.56 Å and 4 Si–Ti of 2.67 to 2.79 Å. The slab has 29 Å of the semiconductor under 17 Å of the contact. The contact's far face is held on the strained crystal's sites, and is bare. Hydrogen closes every bond of the semiconductor's far face. The learned potential PET-MAD searched over where each crystal ends and how the two lie, with single atoms of Ti and Si added or removed, and r²SCAN relaxed 10 of its lowest structures. The lowest of those was taken. Short anneals with that potential then found no lower arrangement of the same atoms, and in r²SCAN another is only 0.10 eV higher. The search may have missed a lower structure, and kept only abrupt ones, so any mixing or further reaction of the two crystals is left out. The structure wasn't compared with a measured one.", "definitions": "The segregation energy is that of the cell with Al on the lowest site found at the interface, less that with it on the lowest found in one side's interior, both in place of Si. It is negative where the dopant prefers the interface, which reaches from about 3.9 Å under the boundary to 4.7 Å over it. The boundary is the height at which Si, below, meets C49-TiSi₂. The energies in sites count from that lowest site at the interface. Every cell is neutral and has one dopant, so in an interior too the dopants form a sheet. Its carriers can pass to the other side, 1 to 2 nm away, so that reference isn't a bulk crystal's at a set Fermi level. The shift is the doped cell's barrier for electrons less the clean cell's, from the electrostatic potential at the deep atoms of each side, so that it includes any band bending in the first 1 to 2 nm. The barrier for holes changes by as much the other way. A barrier lies between the Fermi level and a band edge of bulk Si, and is negative where the Fermi level is in that band. Al was also tried in place of Ti or as an interstitial, with DFT only where the potential put that near the lowest. Sites that replace different atoms are compared at the chemical potentials that the crystals Si and TiSi₂ set.", "warnings": ["Some of these results are doubtful; see the notes after them."], "dopant_density_in_1e14_per_cm2": 1.69, "segregation_energy_eV": {"from the interior of Si": {"r2SCAN": -1.13, "HSE06": -1.32}, "from the interior of C49-TiSi₂": {"r2SCAN": -0.27, "HSE06": -0.31}}, "electron_barrier_shift_eV": {"r2SCAN": 0.2, "HSE06": 0.26}, "lowest_site_at_the_interface": {"relaxed_in": "r2SCAN", "place": "the first atomic layer of Si", "sort": "in place of Si", "height_over_the_boundary_A": -0.9, "neighbours": "4 Si at 2.42 to 2.60 Å and 1 Ti at 2.80 Å", "replaces_atom": 87}, "partition_energy_eV": {"inside C49-TiSi₂ less inside Si": {"r2SCAN": -0.86, "HSE06": -1.01}}, "barriers_eV": {"r2SCAN": {"clean": {"for electrons": 0.4, "for holes": 0.38}, "doped": {"for electrons": 0.6, "for holes": 0.18}}, "HSE06": {"clean": {"for electrons": 0.53, "for holes": 0.62}, "doped": {"for electrons": 0.79, "for holes": 0.36}}}, "at_a_lower_density_in_r2SCAN": {"dopant_density_in_1e14_per_cm2": 0.84, "segregation_energy_eV": {"from the interior of Si": -1.1, "from the interior of C49-TiSi₂": -0.24}, "electron_barrier_shift_eV": 0.1, "neighbours_at_the_interface": "4 Si at 2.42 to 2.59 Å and 1 Ti at 2.79 Å"}, "sites": [{"relaxed_in": "r2SCAN", "place": "the interior of Si", "sort": "in place of Si", "height_over_the_boundary_A": -15.8, "neighbours": "4 Si at 2.42 Å", "replaces_atom": 61, "counts_as_the_interface": false, "energy_eV": {"r2SCAN": 1.13, "HSE06": 1.32}, "raises_the_upper_ends_levels_against_the_lowers_by_eV": {"r2SCAN": -0.41}}, {"relaxed_in": "r2SCAN", "place": "the sixth atomic layer of Si", "sort": "in place of Si", "height_over_the_boundary_A": -7.6, "neighbours": "4 Si at 2.41 to 2.42 Å", "replaces_atom": 49, "counts_as_the_interface": false, "energy_eV": {"r2SCAN": 1.05}, "raises_the_upper_ends_levels_against_the_lowers_by_eV": {"r2SCAN": -0.37}}, {"relaxed_in": "r2SCAN", "place": "the third atomic layer of Si", "sort": "in place of Si", "height_over_the_boundary_A": -3.5, "neighbours": "4 Si at 2.42 to 2.45 Å", "replaces_atom": 91, "counts_as_the_interface": true, "energy_eV": {"r2SCAN": 0.66, "HSE06": 0.71}, "electron_barrier_shift_eV": {"r2SCAN": 0.4, "HSE06": 0.6}}, {"relaxed_in": "r2SCAN", "place": "the first atomic layer of Si", "sort": "in place of Si", "height_over_the_boundary_A": -0.9, "neighbours": "4 Si at 2.42 to 2.60 Å and 1 Ti at 2.80 Å", "replaces_atom": 87, "counts_as_the_interface": true, "energy_eV": {"r2SCAN": 0.0, "HSE06": 0.0}, "electron_barrier_shift_eV": {"r2SCAN": 0.2, "HSE06": 0.26}}, {"relaxed_in": "r2SCAN", "place": "the first atomic layer of C49-TiSi₂", "sort": "in place of Si", "height_over_the_boundary_A": 0.3, "neighbours": "3 Si at 2.48 to 2.90 Å and 3 Ti at 2.57 to 2.96 Å", "replaces_atom": 94, "moved_off_that_site_A": 0.8, "counts_as_the_interface": true, "energy_eV": {"r2SCAN": 0.09, "HSE06": 0.17}, "electron_barrier_shift_eV": {"r2SCAN": -0.1, "HSE06": -0.12}}, {"relaxed_in": "r2SCAN", "place": "the third atomic layer of C49-TiSi₂", "sort": "in place of Si", "height_over_the_boundary_A": 3.6, "neighbours": "4 Si at 2.45 to 2.48 Å and 4 Ti at 2.68 to 2.81 Å", "replaces_atom": 120, "counts_as_the_interface": true, "energy_eV": {"r2SCAN": 0.23}, "electron_barrier_shift_eV": {"r2SCAN": 0.0}}, {"relaxed_in": "r2SCAN", "place": "the third atomic layer of C49-TiSi₂", "sort": "in place of Si", "height_over_the_boundary_A": 3.6, "neighbours": "4 Si at 2.46 to 2.47 Å and 4 Ti at 2.65 to 2.79 Å", "replaces_atom": 104, "counts_as_the_interface": true, "energy_eV": {"r2SCAN": 0.17}, "electron_barrier_shift_eV": {"r2SCAN": 0.01}}, {"relaxed_in": "r2SCAN", "place": "the interior of C49-TiSi₂", "sort": "in place of Si", "height_over_the_boundary_A": 10.6, "neighbours": "4 Si at 2.46 Å and 4 Ti at 2.69 Å", "replaces_atom": 148, "counts_as_the_interface": false, "energy_eV": {"r2SCAN": 0.28}}, {"relaxed_in": "r2SCAN", "place": "the interior of C49-TiSi₂", "sort": "in place of Si", "height_over_the_boundary_A": 10.6, "neighbours": "4 Si at 2.46 Å and 4 Ti at 2.68 to 2.70 Å", "replaces_atom": 139, "counts_as_the_interface": false, "energy_eV": {"r2SCAN": 0.27, "HSE06": 0.31}}], "change_in_an_electrons_potential_energy": {"about": "In r²SCAN, with the dopant on that lowest site: the median over the other atoms in slices of 4 Å, against the deep atoms of Si.", "height_over_the_boundary_A": [-29, -26, -23, -19, -14, -10, -6, -2, 2, 7, 10, 14, 17], "eV": [0.0, 0.0, 0.0, 0.0, 0.0, 0.0, 0.0, 0.01, -0.19, -0.2, -0.2, -0.21, -0.21]}, "structures": {"about": "Cartesian positions in Å, both relaxed in r²SCAN. The doped one has the lowest site at the interface, and began from PET-MAD's relaxed structure. Atoms count from 1.", "cell": [[7.6993, 0.0, 0.0], [0.0, 7.6993, 0.0], [0.0, 0.0, 61.1547]], "boundary_z": 37.22, "held_atoms": [1, 2, 9, 10, 17, 18, 25, 26, 33, 34, 35, 36, 37, 38, 39, 40, 141, 143, 144, 149, 151, 152, 157, 159, 160, 165, 167, 168, 173, 175, 176], "clean": ["Si 3.557 3.854 7.873", "Si 3.905 5.779 9.159", "Si 5.825 1.930 10.520", "Si 5.788 3.855 11.880", "Si 0.014 0.005 13.240", "Si 0.016 1.930 14.601", "Si 1.941 5.780 15.962", "Si 1.941 0.005 17.323", "Si 3.558 0.004 7.873", "Si 3.905 1.929 9.159", "Si 5.825 5.779 10.520", "Si 5.788 0.005 11.880", "Si 0.014 3.855 13.240", "Si 0.016 5.780 14.601", "Si 1.941 1.930 15.962", "Si 1.941 3.856 17.323", "Si 7.406 3.855 7.877", "Si 0.056 5.780 9.162", "Si 1.976 1.930 10.520", "Si 1.939 3.855 11.880", "Si 3.864 0.005 13.241", "Si 3.866 1.930 14.602", "Si 5.791 5.780 15.963", "Si 5.791 0.006 17.325", "Si 7.405 0.005 7.877", "Si 0.055 1.930 9.162", "Si 1.977 5.780 10.520", "Si 1.939 0.005 11.880", "Si 3.864 3.855 13.241", "Si 3.866 5.780 14.602", "Si 5.791 1.930 15.963", "Si 5.791 3.855 17.325", "H 2.084 3.853 7.670", "H 4.124 3.854 6.500", "H 2.085 0.004 7.669", "H 4.125 0.004 6.500", "H 0.270 3.855 6.503", "H 5.932 3.857 7.678", "H 5.931 0.006 7.679", "H 0.269 0.005 6.503", "Si 3.865 3.856 18.685", "Si 3.865 5.781 20.047", "Si 5.790 1.931 21.404", "Si 5.790 3.855 22.765", "Si 0.012 0.007 24.131", "Si 0.013 1.932 25.493", "Si 1.941 5.781 26.832", "Si 1.935 7.697 28.195", "Si 3.852 3.857 29.578", "Si 3.865 0.006 18.685", "Si 3.864 1.931 20.046", "Si 5.791 5.781 21.406", "Si 5.791 0.008 22.765", "Si 0.011 3.855 24.130", "Si 0.007 5.780 25.491", "Si 1.941 1.932 26.847", "Si 1.947 3.865 28.195", "Si 3.840 0.003 29.572", "Si 0.017 3.856 18.685", "Si 0.017 5.780 20.047", "Si 1.941 1.931 21.411", "Si 1.941 3.857 22.774", "Si 3.871 0.007 24.130", "Si 3.869 1.931 25.493", "Si 5.791 5.781 26.871", "Si 5.788 0.012 28.233", "Si 0.042 3.861 29.572", "Si 0.017 0.006 18.685", "Si 0.018 1.931 20.046", "Si 1.941 5.781 21.410", "Si 1.941 0.006 22.774", "Si 3.869 3.856 24.131", "Si 3.875 5.782 25.491", "Si 5.791 1.931 26.862", "Si 5.794 3.851 28.233", "Si 0.031 0.006 29.578", "Si 3.858 5.783 30.941", "Si 5.791 1.932 32.186", "Si 5.746 3.801 33.576", "Si 7.690 7.697 35.047", "Si 0.005 1.911 36.420", "Si 3.450 6.584 38.231", "Si 3.818 1.926 30.931", "Si 5.791 5.782 32.290", "Si 5.836 0.063 33.577", "Si 7.598 3.819 35.003", "Si 7.041 5.776 36.259", "Si 1.941 1.935 37.767", "Si 0.025 5.780 30.941", "Si 1.941 1.932 32.390", "Si 1.907 3.900 33.739", "Si 3.984 0.047 35.004", "Si 3.878 1.955 36.421", "Si 6.501 0.504 38.177", "Si 0.065 1.937 30.931", "Si 1.941 5.782 32.319", "Si 1.975 7.664 33.739", "Si 3.892 3.867 35.048", "Si 4.540 5.789 36.260", "Si 5.080 3.367 38.178", "Ti 1.166 7.320 38.961", "Ti 6.557 0.385 42.940", "Si 1.170 7.319 43.556", "Si 7.329 6.559 40.881", "Si 0.401 1.165 40.927", "Ti 4.208 1.212 38.957", "Ti 1.941 1.936 42.971", "Si 4.256 1.167 43.559", "Si 2.696 0.401 40.921", "Si 3.481 2.706 40.927", "Ti 2.716 4.250 38.961", "Ti 0.389 5.016 42.934", "Si 2.711 4.252 43.556", "Si 1.185 3.470 40.921", "Si 1.941 5.785 40.912", "Ti 7.373 2.658 38.957", "Ti 5.024 3.486 42.940", "Si 7.325 2.704 43.559", "Si 5.790 1.936 40.916", "Si 6.557 4.242 40.883", "Ti 5.791 5.785 38.748", "Ti 3.493 6.555 42.934", "Si 5.790 5.785 43.573", "Si 4.252 5.012 40.881", "Si 5.024 7.328 40.883", "Si 0.433 4.986 38.231", "Ti 2.710 0.396 45.803", "Si 0.400 1.162 45.160", "Ti 5.790 1.936 45.805", "Si 3.481 2.709 45.160", "Ti 4.252 5.016 45.806", "Si 1.941 5.785 45.165", "Ti 1.171 3.476 45.803", "Si 6.561 4.243 45.169", "Ti 7.329 6.555 45.806", "Si 5.020 7.327 45.169", "Ti 0.401 1.166 49.816", "Si 2.710 0.396 50.507", "Si 1.171 7.326 47.814", "Si 1.941 1.936 47.817", "Ti 4.250 1.166 52.649", "Si 1.941 1.936 52.151", "Si 2.711 0.397 54.654", "Si 3.480 2.706 54.655", "Ti 3.481 2.706 49.816", "Si 5.790 1.936 50.507", "Si 4.251 1.166 47.815", "Si 5.020 3.476 47.819", "Ti 7.330 2.706 52.649", "Si 5.020 3.476 52.151", "Si 5.790 1.936 54.654", "Si 6.560 4.246 54.655", "Ti 1.941 5.786 49.816", "Si 4.250 5.016 50.507", "Si 2.710 4.246 47.814", "Si 3.480 6.557 47.819", "Ti 5.790 5.786 52.649", "Si 3.481 6.556 52.150", "Si 4.250 5.016 54.654", "Si 5.020 7.326 54.655", "Ti 6.560 4.246 49.818", "Si 1.171 3.476 50.507", "Si 7.330 2.706 47.815", "Si 0.401 5.015 47.819", "Ti 2.710 4.246 52.649", "Si 0.401 5.016 52.150", "Si 1.171 3.476 54.654", "Si 1.941 5.786 54.655", "Ti 5.021 7.326 49.818", "Si 7.330 6.556 50.507", "Si 5.790 5.786 47.816", "Si 6.561 0.396 47.819", "Ti 1.171 7.326 52.649", "Si 6.560 0.396 52.151", "Si 7.330 6.556 54.654", "Si 0.401 1.166 54.655"], "doped": ["Si 3.557 3.854 7.820", "Si 3.905 5.779 9.106", "Si 5.827 1.938 10.468", "Si 5.800 3.865 11.829", "Si 0.028 0.022 13.190", "Si 0.037 1.949 14.553", "Si 1.965 5.805 15.914", "Si 1.971 0.032 17.277", "Si 3.558 0.004 7.820", "Si 3.905 1.929 9.106", "Si 5.827 5.787 10.468", "Si 5.800 0.015 11.829", "Si 0.028 3.871 13.190", "Si 0.037 5.798 14.552", "Si 1.965 1.955 15.915", "Si 1.972 3.883 17.276", "Si 7.406 3.855 7.824", "Si 0.056 5.780 9.109", "Si 1.979 1.938 10.468", "Si 1.951 3.865 11.829", "Si 3.878 0.022 13.191", "Si 3.887 1.949 14.553", "Si 5.814 5.805 15.915", "Si 5.821 0.033 17.278", "Si 7.405 0.005 7.824", "Si 0.055 1.930 9.109", "Si 1.979 5.788 10.468", "Si 1.951 0.015 11.829", "Si 3.878 3.871 13.191", "Si 3.887 5.799 14.553", "Si 5.814 1.955 15.916", "Si 5.821 3.882 17.278", "H 2.084 3.853 7.617", "H 4.124 3.854 6.447", "H 2.085 0.004 7.616", "H 4.125 0.004 6.447", "H 0.270 3.855 6.450", "H 5.932 3.857 7.625", "H 5.931 0.006 7.626", "H 0.269 0.005 6.450", "Si 3.898 3.889 18.639", "Si 3.905 5.815 20.003", "Si 5.833 1.973 21.361", "Si 5.840 3.898 22.725", "Si 0.066 0.058 24.087", "Si 0.072 1.982 25.455", "Si 2.003 5.844 26.796", "Si 2.005 7.757 28.170", "Si 3.927 3.933 29.531", "Si 3.898 0.039 18.640", "Si 3.905 1.967 20.001", "Si 5.833 5.822 21.364", "Si 5.841 0.052 22.722", "Si 0.065 3.905 24.091", "Si 0.069 5.835 25.448", "Si 2.002 1.987 26.814", "Si 2.014 3.928 28.157", "Si 3.920 0.069 29.547", "Si 0.050 3.889 18.639", "Si 0.057 5.815 20.003", "Si 1.984 1.973 21.366", "Si 1.990 3.899 22.731", "Si 3.922 0.057 24.087", "Si 3.926 1.981 25.455", "Si 5.853 5.840 26.823", "Si 5.855 0.065 28.193", "Si 0.106 3.925 29.530", "Si 0.050 0.039 18.640", "Si 0.058 1.967 20.001", "Si 1.983 5.822 21.367", "Si 1.991 0.050 22.728", "Si 3.920 3.904 24.091", "Si 3.932 5.834 25.448", "Si 5.851 1.986 26.823", "Si 5.863 3.915 28.184", "Si 0.094 0.063 29.546", "Si 3.934 5.846 30.917", "Si 5.876 2.030 32.170", "Si 5.858 3.885 33.607", "Si 7.804 7.825 34.969", "Si 0.039 1.990 36.366", "Si 3.369 6.566 38.172", "Si 3.916 2.012 30.886", "Si 5.864 5.850 32.279", "Si 5.922 0.150 33.542", "Si 7.731 3.938 35.044", "Al 7.068 5.958 36.326", "Si 1.941 1.925 37.761", "Si 0.091 5.836 30.914", "Si 2.028 2.006 32.311", "Si 1.982 3.938 33.697", "Si 4.051 0.101 34.945", "Si 3.885 1.976 36.398", "Si 6.448 0.526 37.989", "Si 0.132 2.004 30.886", "Si 2.012 5.838 32.288", "Si 2.064 7.756 33.658", "Si 3.952 3.910 35.023", "Si 4.475 5.853 36.243", "Si 5.056 3.367 38.210", "Ti 1.111 7.299 38.931", "Ti 6.537 0.370 42.939", "Si 1.149 7.301 43.552", "Si 7.300 6.535 40.867", "Si 0.378 1.137 40.915", "Ti 4.182 1.189 38.932", "Ti 1.922 1.912 42.963", "Si 4.237 1.151 43.555", "Si 2.672 0.382 40.906", "Si 3.464 2.685 40.921", "Ti 2.704 4.234 38.977", "Ti 0.369 5.000 42.925", "Si 2.690 4.234 43.548", "Si 1.165 3.440 40.917", "Si 1.914 5.768 40.904", "Ti 7.354 2.617 38.945", "Ti 5.005 3.465 42.938", "Si 7.308 2.688 43.553", "Si 5.768 1.911 40.901", "Si 6.532 4.216 40.876", "Ti 5.721 5.790 38.775", "Ti 3.469 6.541 42.931", "Si 5.771 5.769 43.563", "Si 4.231 4.998 40.882", "Si 4.998 7.309 40.873", "Si 0.389 4.932 38.388", "Ti 2.697 0.383 45.800", "Si 0.386 1.149 45.156", "Ti 5.777 1.924 45.802", "Si 3.468 2.696 45.155", "Ti 4.238 5.003 45.802", "Si 1.926 5.770 45.159", "Ti 1.158 3.462 45.799", "Si 6.547 4.231 45.162", "Ti 7.316 6.542 45.803", "Si 5.007 7.313 45.163", "Ti 0.395 1.160 49.814", "Si 2.705 0.392 50.503", "Si 1.161 7.316 47.811", "Si 1.931 1.926 47.814", "Ti 4.250 1.166 52.649", "Si 1.940 1.935 52.147", "Si 2.711 0.397 54.654", "Si 3.480 2.706 54.655", "Ti 3.475 2.700 49.814", "Si 5.785 1.932 50.504", "Si 4.241 1.157 47.811", "Si 5.011 3.467 47.815", "Ti 7.330 2.706 52.649", "Si 5.019 3.475 52.148", "Si 5.790 1.936 54.654", "Si 6.560 4.246 54.655", "Ti 1.935 5.780 49.814", "Si 4.246 5.011 50.504", "Si 2.701 4.236 47.811", "Si 3.471 6.547 47.815", "Ti 5.790 5.786 52.649", "Si 3.480 6.554 52.146", "Si 4.250 5.016 54.654", "Si 5.020 7.326 54.655", "Ti 6.554 4.240 49.815", "Si 1.166 3.472 50.504", "Si 7.320 2.696 47.812", "Si 0.392 5.005 47.815", "Ti 2.710 4.246 52.649", "Si 0.400 5.015 52.147", "Si 1.171 3.476 54.654", "Si 1.941 5.786 54.655", "Ti 5.014 7.320 49.816", "Si 7.325 6.551 50.504", "Si 5.781 5.776 47.812", "Si 6.551 0.386 47.815", "Ti 1.171 7.326 52.649", "Si 6.560 0.395 52.148", "Si 7.330 6.556 54.654", "Si 0.401 1.166 54.655"]}, "notes_on_the_results": {"warnings": ["In r²SCAN a site in the first atomic layer of C49-TiSi₂ is only 0.09 eV over the interface's lowest and gives a shift of −0.10 eV, so the shift hangs on which is taken.", "On some of the other sites r²SCAN's Fermi level reaches a band edge, which limits their shifts.", "In r²SCAN the fit leaves C49-TiSi₂ under a mean pressure of 8.3 GPa, which can move a misfitting dopant's energy there by tenths of an eV from a relaxed film's."]}, "run_times": ["r²SCAN relaxation in our DFT code, 39 runs (176 to 352 atoms): 179 to 641 s each on 16 vCPUs (AMD EPYC).", "search of the dopant's sites with the learned potential PET-MAD (176 atoms): 619 s on 16 vCPUs (AMD EPYC).", "r²SCAN single point in our DFT code, 28 runs (2 to 352 atoms): 3 to 979 s each on 16 vCPUs (AMD EPYC, Intel Xeon).", "HSE06 single point in our DFT code, 6 runs (176 atoms): 390 to 773 s each on 60 vCPUs (Intel Xeon).", "HSE06 single point in our DFT code, 6 runs (176 atoms): 309 to 374 s each on 32 vCPUs (AMD EPYC).", "r²SCAN single point in our DFT code, 3 runs (352 atoms): 329 to 345 s each on 32 vCPUs (AMD EPYC).", "r²SCAN band edges of a bulk crystal in our DFT code, 2 runs (2 atoms): 5 s each on 16 vCPUs (AMD EPYC).", "HSE06 band edges of a bulk crystal in our DFT code (2 atoms): 7 s on 16 vCPUs (AMD EPYC)."]}